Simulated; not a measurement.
{"formula": "BaSi7N10", "space_group": "Pc", "property": "electric field gradients and quadrupole couplings", "method": {"name": "r²SCAN", "program": "dft", "known_error": "In our tests on 74 crystals, 83 quadrupole couplings of various elements lay typically 10% from the measured ones, and within 25% four times in five, though small ones can be far off."}, "notes": ["The gradients are for atoms at rest. Vzz is the tensor's principal value of largest size. A coupling is the size of eQVzz/h, for the isotope's tabulated quadrupole moment Q (Stone, IAEA, INDC(NDS)-0833, 2021). A site's number counts its element's sites in the structure's order.", "The remaining notes are on the crystal's structure and ground state.", "The gap in r²SCAN is typically 20 to 30% too narrow, by our tests."], "caution": "Some of these results are doubtful; see the notes after them.", "values": {"sites": {"Ba": {"Vzz_1e21_V_per_m2": -6.13, "asymmetry": 0.18, "isotope": "137Ba", "quadrupole_coupling_size_MHz": 35.0, "highest_NQR_line_MHz": 17.6}, "Si1": {"Vzz_1e21_V_per_m2": -3.57, "asymmetry": 0.19}, "Si2": {"Vzz_1e21_V_per_m2": -1.7, "asymmetry": 0.85}, "Si3": {"Vzz_1e21_V_per_m2": -3.98, "asymmetry": 0.48}, "Si4": {"Vzz_1e21_V_per_m2": -1.07, "asymmetry": 0.73}, "Si5": {"Vzz_1e21_V_per_m2": -4.23, "asymmetry": 0.46}, "Si6": {"Vzz_1e21_V_per_m2": 1.23, "asymmetry": 0.77}, "Si7": {"Vzz_1e21_V_per_m2": -3.8, "asymmetry": 0.37}, "N1": {"Vzz_1e21_V_per_m2": -3.97, "asymmetry": 0.39, "Vzz_axis": "along b", "isotope": "14N", "quadrupole_coupling_size_MHz": 1.96, "highest_NQR_line_MHz": 1.66}, "N2": {"Vzz_1e21_V_per_m2": 2.69, "asymmetry": 0.47, "Vzz_axis": "towards a neighbouring Si", "isotope": "14N", "quadrupole_coupling_size_MHz": 1.33, "highest_NQR_line_MHz": 1.15}, "N3": {"Vzz_1e21_V_per_m2": -3.7, "asymmetry": 0.12, "Vzz_axis": "at 79° to its shortest bond (to Si)", "isotope": "14N", "quadrupole_coupling_size_MHz": 1.83, "highest_NQR_line_MHz": 1.43}, "N4": {"Vzz_1e21_V_per_m2": -2.87, "asymmetry": 0.08, "Vzz_axis": "at 79° to its shortest bond (to Si)", "isotope": "14N", "quadrupole_coupling_size_MHz": 1.42, "highest_NQR_line_MHz": 1.09}, "N5": {"Vzz_1e21_V_per_m2": -4.34, "asymmetry": 0.06, "Vzz_axis": "at 85° to its shortest bond (to Si)", "isotope": "14N", "quadrupole_coupling_size_MHz": 2.15, "highest_NQR_line_MHz": 1.64}, "N6": {"Vzz_1e21_V_per_m2": -3.93, "asymmetry": 0.32, "Vzz_axis": "at 84° to its shortest bond (to Si)", "isotope": "14N", "quadrupole_coupling_size_MHz": 1.94, "highest_NQR_line_MHz": 1.62}, "N7": {"Vzz_1e21_V_per_m2": -2.81, "asymmetry": 0.21, "Vzz_axis": "at 69° to its shortest bond (to Si)", "isotope": "14N", "quadrupole_coupling_size_MHz": 1.39, "highest_NQR_line_MHz": 1.11}, "N8": {"Vzz_1e21_V_per_m2": -3.99, "asymmetry": 0.09, "Vzz_axis": "at 84° to its shortest bond (to Si)", "isotope": "14N", "quadrupole_coupling_size_MHz": 1.97, "highest_NQR_line_MHz": 1.52}, "N9": {"Vzz_1e21_V_per_m2": 2.63, "asymmetry": 0.66, "Vzz_axis": "at 22° to its shortest bond (to Si)", "isotope": "14N", "quadrupole_coupling_size_MHz": 1.3, "highest_NQR_line_MHz": 1.19}, "N10": {"Vzz_1e21_V_per_m2": -3.96, "asymmetry": 0.28, "Vzz_axis": "at 84° to its shortest bond (to Si)", "isotope": "14N", "quadrupole_coupling_size_MHz": 1.96, "highest_NQR_line_MHz": 1.61}}}, "structure": {"cell": {"a": 6.872, "b": 6.718, "c": 9.626, "beta": 106.22}, "sites": [["Ba", "2a", 0.0003, 0.0946, 0.0009], ["Si", "2a", 0.1103, 0.3759, 0.3648], ["Si", "2a", 0.2932, 0.3654, 0.6798], ["Si", "2a", 0.4202, 0.0269, 0.3442], ["Si", "2a", 0.476, 0.3713, 0.9851], ["Si", "2a", 0.603, 0.0276, 0.6563], ["Si", "2a", 0.6635, 0.3814, 0.2888], ["Si", "2a", 0.8508, 0.3939, 0.5996], ["N", "2a", 0.0718, 0.3884, 0.5407], ["N", "2a", 0.2154, 0.159, 0.3417], ["N", "2a", 0.2559, 0.4156, 0.8487], ["N", "2a", 0.3914, 0.1325, 0.6964], ["N", "2a", 0.4615, 0.4628, 0.1487], ["N", "2a", 0.5138, 0.1171, 0.0003], ["N", "2a", 0.6379, 0.1307, 0.3071], ["N", "2a", 0.6744, 0.4997, 0.9486], ["N", "2a", 0.801, 0.1677, 0.6546], ["N", "2a", 0.881, 0.4223, 0.2352]], "relaxed_in": "r²SCAN", "starting_structure": "a calculated one from the Materials Project"}, "ground_state": {"method": "r²SCAN", "program": "dft", "energy_above_hull_meV_per_atom": 0, "magnetic_order": "none"}, "notes_on_the_results": {"notes": ["By Löwdin's projections, N1's p orbital along the axis of Vzz holds 1.67 electrons, and the two across it 1.46 each on average; N5's p orbital along the axis of Vzz holds 1.70 electrons, and the two across it 1.47 each on average; N8's p orbital along the axis of Vzz holds 1.68 electrons, and the two across it 1.47 each on average. These counts move charge from anions to cations, so they compare only between sites with like neighbours, and to about 0.03 electron. They can explain a change of tens of percent in a gradient, but no smaller one.", "Where the asymmetry is near 1, Vzz's sign and axis say little."]}, "run_times": {"this_property": ["r²SCAN single point with electric field gradients (36 atoms, 90 k-points): 19 s on 16 vCPUs (AMD EPYC).", "r²SCAN single point (36 atoms, 90 k-points): 40 s on 16 vCPUs (AMD EPYC).", "Together these used 16 vCPU-minutes."]}}